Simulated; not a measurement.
{"formula": "Pb3(B3O7)(NO3)", "space_group": "Pnma", "property": "effective masses", "method": {"name": "r²SCAN without spin–orbit coupling or phonons, as the bare bands' conductivity masses, averaged over each edge's carriers at 300 K", "program": "The DFT code and BoltzTraP2 26.3.1"}, "notes": ["A carrier's mass is the harmonic mean over directions.", "The distance to the next band is the least at one k-point, among the states within 0.1 eV of the edge.", "A density-of-states mass gives the effective density of states at 300 K, and can lie under the conductivity mass where a band isn't parabolic.", "Spin–orbit coupling on its heavy atoms can change the masses markedly.", "Coordinates of k are in the reciprocal axes of the conventional cell.", "The remaining notes are on the crystal's structure and ground state.", "The gap in r²SCAN is typically 20 to 30% too narrow, by our tests.", "With spin–orbit coupling a gap in r²SCAN is usually too narrow, so it needn't be nearer the real one than the gap without."], "caution": "Some of these results are doubtful; see the notes after them.", "structure": {"cell": {"a": 10.392, "b": 7.987, "c": 11.162}, "sites": [["Pb", "4c", 0.2248, 0.25, 0.0387], ["Pb", "8d", 0.0802, 0.5206, 0.768], ["B", "4c", 0.1581, 0.25, 0.3046], ["B", "8d", 0.1243, 0.0982, 0.4969], ["N", "4c", 0.3863, 0.25, 0.5866], ["O", "4c", 0.0512, 0.25, 0.218], ["O", "4c", 0.1055, 0.25, 0.5559], ["O", "4c", 0.2801, 0.25, 0.2377], ["O", "4c", 0.3712, 0.25, 0.6977], ["O", "8d", 0.1038, 0.6137, 0.0308], ["O", "8d", 0.1216, 0.5448, 0.5628], ["O", "8d", 0.1519, 0.0958, 0.3772]], "relaxed_in": "r²SCAN", "starting_structure": "a measured one from the Crystallography Open Database"}, "values": {"electron_mass_mₑ": 4.7, "electron_masses_by_direction_mₑ": {"along b": 2.0, "along c": 9.6, "along a": 42}, "electron_density_of_states_mass_mₑ": 6.3, "effective_density_of_conduction_states_at_300_K_per_cm3": 4e+20, "conduction_bottom_at": "zone-boundary point k = (0.5, 0, 0.5)", "distance_to_the_next_conduction_band_eV": 0.0, "hole_mass_mₑ": 7.2, "hole_masses_by_direction_mₑ": {"along c": 4.0, "along b": 9.1, "along a": 18}, "hole_density_of_states_mass_mₑ": 6.2, "effective_density_of_valence_states_at_300_K_per_cm3": 3.9e+20, "valence_top_at": "Γ", "distance_to_the_next_valence_band_eV": 0.0}, "ground_state": {"method": "r²SCAN", "program": "dft", "energy_above_hull_meV_per_atom": 0, "magnetic_order": "none"}, "notes_on_the_results": {"notes": ["Two bands meet at the conduction bottom, to within 5 meV.", "With spin–orbit coupling the conduction bottom is at Γ, so the electrons' masses may differ from these.", "The remaining notes are on the crystal's structure and ground state.", "The ground state's band edges weren't searched for again with spin–orbit coupling, so its gap with that may be too wide."], "on_the_method": {"known_error": "We have no test on bands as narrow as its electrons' and holes', whose masses depend strongly on the functional, and whose real carriers often hop as small polarons."}}, "run_times": {"this_property": ["r²SCAN single point with band energies, 6 runs (68 atoms, 12 k-points): from 14 s (bands at 4 k-points) to 3.9 min (bands at 320 k-points) on 16 vCPUs (AMD EPYC), summing to 11 min.", "BoltzTraP2, band interpolation and Boltzmann transport (68 atoms, 14 bands, 208 irreducible k-points): 7 s on 4 vCPUs (AMD EPYC).", "Together these used 3.0 vCPU-hours."]}}